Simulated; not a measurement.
{"formula": "Sr2NbN3", "space_group": "C2/c", "property": "surface energy and band edges", "of": {"face": "(1 0 -1)", "termination": "SrNb, with N at 0.33 Å beneath it as cut"}, "method": {"name": "r²SCAN on a slab, with HSE06 for the band edges that are marked so", "program": "dft", "known_error": "In our tests on ten faces, ionisation energies were on average 0.4 eV off in HSE06 and 0.8 in r²SCAN, and up to 1.1 and 1.7 too low (MgO), and seven faces' affinities 0.3 and 0.4 eV off on average, and up to 0.9 and 1.2; the surface energy is untested."}, "notes": ["The band edges are the crystal's own, and leave out the face's states in the gap.", "The slab is bare and stoichiometric. A learned potential (PET-OMat) chose its cut and starting positions, from which r²SCAN relaxed it, with its middle held. A reconstruction may have been missed.", "The remaining notes are on the crystal's structure and ground state.", "The gap in r²SCAN is typically 20 to 30% too narrow, by our tests."], "caution": "The crystal's structure or ground state is in some doubt; see the notes after the results.", "values": {"surface_energy_J_per_m2": 1.07, "ionisation_energy_eV": 2.9, "electron_affinity_eV": 0.19, "ionisation_energy_hse06_eV": 3.28, "electron_affinity_hse06_eV": -0.08, "gap_at_face_eV": 1.02, "empty_surface_states_below_conduction_bottom_eV": 1.68, "tensile_surface_stress_averaged_over_directions_N_per_m": 0.6, "outer_atoms_move_out_from_slab_middle_A": {"Sr": -0.65, "Nb": 0.0}}, "structure": {"cell": {"a": 6.022, "b": 11.237, "c": 12.567, "beta": 92.53}, "sites": [["Sr", "8f", 0.2301, 0.1157, 0.4227], ["Sr", "8f", 0.2414, 0.2017, 0.8578], ["Nb", "8f", 0.2333, 0.4987, 0.3368], ["N", "4e", 0, 0.5874, 0.25], ["N", "4e", 0, 0.998, 0.25], ["N", "8f", 0.1669, 0.338, 0.3749], ["N", "8f", 0.2097, 0.0929, 0.0406]], "relaxed_in": "r²SCAN", "starting_structure": "a calculated one from the Materials Project", "slab": {"atoms": 144, "thickness_A": 16.6, "surface_cell": {"a": 11.24, "b": 13.69, "gamma": 90.0}}}, "ground_state": {"method": "r²SCAN", "program": "dft", "energy_above_hull_meV_per_atom": 0, "magnetic_order": "none"}, "notes_on_the_results": {"notes": ["The cut breaks 10.4 Sr–N (2.60 to 3.03 Å) and 2.6 Nb–N (1.98 Å) bonds per nm², besides 5.2 Sr–N (3.39 to 3.50 Å) contacts, for the two new faces together.", "The remaining notes are on the crystal's structure and ground state.", "Learned potentials relaxed some other structures of this formula and put them higher, and DFT didn't calculate them, so one may still be lower."]}, "run_times": {"this_property": ["The learned potential PET-OMat, first guess at the structure, which DFT may not use (24 atoms): 11 s on 4 vCPUs (AMD EPYC).", "The learned potential PET-OMat, screening and relaxations of candidate slabs, 3 runs (at most 128 atoms): from 66 s (1 face) to 17 min (17 faces) on 16 vCPUs, summing to 20 min.", "r²SCAN relaxation in a fixed cell, 6 runs (cell with vacuum): from 12 s (24 atoms, 9 k-points, 5 steps) to 1.8 min (144 atoms, 4 k-points, 7 steps) on 16 vCPUs (AMD EPYC), summing to 4.5 min.", "r²SCAN single point, 8 runs: from 11 s (24 atoms, 16 k-points, cell with vacuum) to 97 s (144 atoms, 9 k-points, cell with vacuum) on 16 vCPUs (AMD EPYC), summing to 4.6 min.", "r²SCAN single point, 4 runs: from 15 s (24 atoms, 4 k-points, cell with vacuum) to 23 s (48 atoms, 2 k-points, cell with vacuum) on 4 vCPUs (AMD EPYC), summing to 77 s.", "r²SCAN single point with band energies, 3 runs (cell with vacuum): from 42 s (48 atoms, 16 k-points, bands at 20 k-points) to 3.5 min (144 atoms, 9 k-points, bands at 12 k-points) on 16 vCPUs (AMD EPYC), summing to 5.1 min.", "r²SCAN single point with band energies (24 atoms, 24 k-points, bands at 1 k-point): 16 s on 4 vCPUs (AMD EPYC).", "HSE06 single point with band energies (24 atoms, 24 k-points, bands at 6 k-points): 27 s on 16 vCPUs (AMD EPYC).", "HSE06 single point, 3 runs (cell with vacuum): from 17 s (24 atoms, 4 k-points) to 5.7 min (96 atoms, 4 k-points) on 16 vCPUs (AMD EPYC), summing to 6.5 min.", "Together these used 11 vCPU-hours.", "These runs were for 3 cuts of its faces together."]}}